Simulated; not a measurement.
{"formula": "Pd3AuSb", "space_group": "C2/c", "property": "plasma frequency and Fermi velocity", "method": {"name": "r²SCAN", "program": "The DFT code and BoltzTraP2 26.3.1", "known_error": "In our tests on 28 metals, its plasma frequencies missed the measured ones by 13% in the median and were mostly too high, most of all in the magnets Fe and FeSn, at 1.7 and 2.6 times the measured."}, "notes": ["BoltzTraP2 interpolated the bands from 380 irreducible k-points. The sums over the Fermi surface are at 300 K, without spin–orbit coupling. The plasma frequency is Drude's, unscreened. All electrons are taken to have one mean free path λ, which isn't calculated. Correlations that make electrons heavier are left out."], "values": {"plasma_frequency_eV": 5.14, "rms_fermi_velocity_1e5_m_per_s": 6.09, "resistivity_times_mean_free_path_1e-16_ohm_m2": 12.3, "lowest_plasma_frequency_eV": 3.6, "highest_plasma_frequency_eV": 6.09, "resistivity_times_mean_free_path_along_best_axis_1e-16_ohm_m2": 8.97, "resistivity_times_mean_free_path_along_worst_axis_1e-16_ohm_m2": 22.8}, "structure": {"cell": {"a": 4.758, "b": 14.869, "c": 4.762, "beta": 96.9}, "sites": [["Pd", "4e", 0, 0.0523, 0.25], ["Pd", "4e", 0, 0.2493, 0.25], ["Pd", "4e", 0, 0.4463, 0.25], ["Au", "4e", 0, 0.8531, 0.25], ["Sb", "4e", 0, 0.6399, 0.25]], "relaxed_in": "r²SCAN", "starting_structure": "a calculated one from the Alexandria database"}, "ground_state": {"method": "r²SCAN", "program": "dft", "energy_above_hull_meV_per_atom": 76, "magnetic_order": "none"}, "notes_on_the_results": {"notes": ["The plasma frequency is 6.09 eV at 5° from c, 5.40 at 5° from the normal to the bc plane and 3.60 along b, with a root mean square of 5.14. On their own k-mesh, these sums have 0.45 states per eV and atom at the Fermi level.", "The resistivity times λ is 8.97 × 10⁻¹⁶ Ω m² along c, 11.2 normal to the bc plane and 22.8 along b, with a harmonic mean of 12.3."]}, "run_times": {"this_property": ["r²SCAN single point with band energies, 3 runs (10 atoms, 280 k-points): from 9 s (bands at 153 k-points) to 14 s (bands at 320 k-points) on 16 vCPUs (AMD EPYC), summing to 33 s.", "BoltzTraP2, band interpolation and Boltzmann transport, 2 runs (10 atoms, 7 bands): 8 s (153 irreducible k-points) and 8 s (380 irreducible k-points) on 4 vCPUs (Intel Xeon).", "Together these used 9.9 vCPU-minutes."]}}